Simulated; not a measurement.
{"formula": "MgZnPdO4", "space_group": "Imma", "property": "electric field gradients and quadrupole couplings", "method": {"name": "r²SCAN", "program": "dft", "known_error": "In our tests on 74 crystals, 83 quadrupole couplings of various elements lay typically 10% from the measured ones, and within 25% four times in five, though small ones can be far off."}, "notes": ["The gradients are for atoms at rest. Vzz is the tensor's principal value of largest size. A coupling is the size of eQVzz/h, for the isotope's tabulated quadrupole moment Q (Stone, IAEA, INDC(NDS)-0833, 2021). A site's number counts its element's sites in the structure's order.", "The remaining notes are on the crystal's structure and ground state.", "The gap of an oxide of Zn, Cd, In or tetravalent Sn in r²SCAN is often half the real one."], "structure": {"cell": {"a": 5.909, "b": 6.044, "c": 8.466}, "sites": [["Mg", "4c", 0.25, 0.25, 0.25], ["Zn", "4e", 0, 0.25, 0.6468], ["Pd", "4a", 0, 0, 0], ["O", "8h", 0, 0.0209, 0.2368], ["O", "8i", 0.2274, 0.25, 0.0026]], "relaxed_in": "r²SCAN", "starting_structure": "a calculated one from the Alexandria database"}, "values": {"sites": {"Mg": {"Vzz_1e21_V_per_m2": 1.56, "asymmetry": 0.15, "isotope": "25Mg", "quadrupole_coupling_size_MHz": 7.51, "highest_NQR_line_MHz": 2.24}, "Zn": {"Vzz_1e21_V_per_m2": -5.31, "asymmetry": 0.37, "Vzz_axis": "along b", "isotope": "67Zn", "quadrupole_coupling_size_MHz": 15.7, "highest_NQR_line_MHz": 4.58}, "Pd": {"Vzz_1e21_V_per_m2": null}, "O1": {"Vzz_1e21_V_per_m2": 12.1, "asymmetry": 0.55, "isotope": "17O", "quadrupole_coupling_size_MHz": 7.5, "highest_NQR_line_MHz": 2.14}, "O2": {"Vzz_1e21_V_per_m2": -12.3, "asymmetry": 0.16, "isotope": "17O", "quadrupole_coupling_size_MHz": 7.61, "highest_NQR_line_MHz": 2.27}}}, "ground_state": {"method": "r²SCAN", "program": "dft", "energy_above_hull_meV_per_atom": 0, "magnetic_order": "none"}, "notes_on_the_results": {"notes": ["In 10²¹ V/m², Vzz comes out as −9.19 (asymmetry 0.08) at Pd. That isn't given as a value, since it's what is left of large parts that cancel, on which our codes have disagreed."]}, "run_times": {"this_property": ["r²SCAN single point with electric field gradients (14 atoms, 288 k-points): 12 s on 4 vCPUs (AMD EPYC)."]}}